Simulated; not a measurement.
{"formula": "Sc4IrAu2", "space_group": "R-3m", "property": "plasma frequency and Fermi velocity", "method": {"name": "r²SCAN", "program": "The DFT code and BoltzTraP2 26.3.1", "known_error": "In our tests on 28 metals, its plasma frequencies missed the measured ones by 13% in the median and were mostly too high, most of all in the magnets Fe and FeSn, at 1.7 and 2.6 times the measured."}, "notes": ["BoltzTraP2 interpolated the bands from 1030 irreducible k-points. The sums over the Fermi surface are at 300 K, without spin–orbit coupling. The plasma frequency is Drude's, unscreened. All electrons are taken to have one mean free path λ, which isn't calculated. Correlations that make electrons heavier are left out."], "values": {"plasma_frequency_eV": 3.11, "rms_fermi_velocity_1e5_m_per_s": 3.1, "resistivity_times_mean_free_path_1e-16_ohm_m2": 17.0, "lowest_plasma_frequency_eV": 3.06, "highest_plasma_frequency_eV": 3.23, "resistivity_times_mean_free_path_along_best_axis_1e-16_ohm_m2": 15.6, "resistivity_times_mean_free_path_along_worst_axis_1e-16_ohm_m2": 17.7}, "structure": {"cell": {"a": 4.656, "c": 22.795}, "sites": [["Sc", "6c", 0, 0, 0.124], ["Sc", "6c", 0, 0, 0.3742], ["Ir", "3a", 0, 0, 0], ["Au", "6c", 0, 0, 0.2491]], "relaxed_in": "r²SCAN", "starting_structure": "a calculated one from the Alexandria database"}, "ground_state": {"method": "r²SCAN", "program": "dft", "energy_above_hull_meV_per_atom": 90, "magnetic_order": "none"}, "notes_on_the_results": {"notes": ["The plasma frequency is 3.06 eV in the ab plane and 3.23 along c, with a root mean square of 3.11. On their own k-mesh, these sums have 0.79 states per eV and atom at the Fermi level.", "The resistivity times λ is 17.7 × 10⁻¹⁶ Ω m² in the ab plane and 15.6 along c, with a harmonic mean of 17.0."]}, "run_times": {"this_property": ["r²SCAN single point with band energies, 2 runs (7 atoms, 338 k-points): 31 s (bands at 144 k-points) and 35 s (bands at 58 k-points) on 4 vCPUs (Intel Xeon).", "r²SCAN single point with band energies, 5 runs (7 atoms, 338 k-points): from 10 s (bands at 320 k-points) to 36 s (bands at 1,030 k-points) on 16 vCPUs, summing to 97 s.", "BoltzTraP2, band interpolation and Boltzmann transport, 4 runs (7 atoms, 5 bands): from 4 s (58 irreducible k-points) to 8 s (1,030 irreducible k-points) on 4 vCPUs (AMD EPYC), summing to 20 s.", "Together these used 32 vCPU-minutes."]}}